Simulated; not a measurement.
{"formula": "CsScPuBr6", "space_group": "P312", "property": "electric field gradients and quadrupole couplings", "method": {"name": "r²SCAN+U (U = 1 eV on Pu)", "program": "dft", "known_error": "In our tests on 74 crystals, none a known magnet or with a U, 83 quadrupole couplings lay typically 10% from the measured ones, but small ones can be far off, and in four salts with nearly degenerate d orbitals Fe's Mössbauer splittings were mostly 1.6 to 3 times too large."}, "notes": ["The gradients are for atoms at rest. Vzz is the tensor's principal value of largest size. A coupling is the size of eQVzz/h, for the isotope's tabulated quadrupole moment Q (Stone, IAEA, INDC(NDS)-0833, 2021).", "Spin–orbit coupling is left out, which can move the gradients at and beside Pu. In our tests it moved some heavy elements' by next to nothing, and Bi's in Bi₂Se₃ by over half.", "The remaining notes are on the crystal's structure and ground state.", "r²SCAN+U can choose the wrong magnetic order, or give one to a crystal that really has none."], "caution": "The crystal's structure or ground state is in some doubt; see the notes after the results.", "structure": {"cell": {"a": 7.302, "c": 8.19}, "sites": [["Cs", "1a", 0, 0, 0], ["Sc", "1d", "1/3", "2/3", 0.5], ["Pu", "1f", "2/3", "1/3", 0.5], ["Br", "6l", 0.0283, 0.3763, 0.3047]], "relaxed_in": "r²SCAN+U (U = 1 eV on Pu)", "starting_structure": "a calculated one from the Alexandria database"}, "values": {"sites": {"Cs": {"Vzz_1e21_V_per_m2": -4.6, "asymmetry": 0.06, "isotope": "133Cs", "quadrupole_coupling_size_MHz": 0.381, "highest_NQR_line_MHz": 0.082}, "Sc": {"Vzz_1e21_V_per_m2": 1.92, "asymmetry": 0.57, "isotope": "45Sc", "quadrupole_coupling_size_MHz": 10.2, "highest_NQR_line_MHz": 2.11}, "Pu": {"Vzz_1e21_V_per_m2": null}, "Br": {"Vzz_1e21_V_per_m2": -10.6, "asymmetry": 0.71, "isotope": "79Br", "quadrupole_coupling_size_MHz": 79.0, "highest_NQR_line_MHz": 42.7}}}, "ground_state": {"method": "r²SCAN+U", "program": "dft", "energy_above_hull_meV_per_atom": 19, "magnetic_order": "ferromagnetic", "kind_of_order_is_decided_in_this_method": false}, "notes_on_the_results": {"notes": ["In 10²¹ V/m², Vzz comes out as +15.7 (asymmetry 0.21) at Pu. That isn't given as a value, since the f shell may be partly filled, and this calculation can't be relied on for which of its orbitals are filled.", "By Löwdin's projections, Br's p orbital along the axis of Vzz holds 1.88 electrons, and the two across it 1.77 each on average. These counts move charge from anions to cations, so they compare only between sites with like neighbours, and to about 0.03 electron. In our tests an imbalance of under 0.2 electron followed the gradient poorly.", "The gradients are those of the magnetic state, whose order, uneven filling of the orbitals or slight distortion can give a site a gradient or an asymmetry that the structure's symmetry forbids. Where it makes a site's atoms differ, the largest is given. Vzz runs from ±9.0 to 10.6 at Br. An NQR line leaves out the hyperfine field of that order, which would split it.", "The remaining notes are on the crystal's structure and ground state.", "The ground state's moments on plutonium are the spins alone, without the orbital moments that spin–orbit coupling brings. The real moments on plutonium, and their order, may be quite different, or they may vanish.", "The magnetic order is undecided, since the lowest states are too close to rank with confidence.", "An order of the f orbitals strains the crystal by up to 1.5% and shifts atoms by up to 0.07 Å, which is averaged out in the structure that is given.", "The electrons with a U may settle in several states, and this is the lowest that a search found in this cell. An order of f orbitals can distort a crystal far more here than it really does."]}, "run_times": {"this_property": ["r²SCAN+U single point with electric field gradients (9 atoms, 144 k-points, spin-polarised): 88 s on 16 vCPUs (Intel Xeon).", "r²SCAN+U single point (9 atoms, 144 k-points, spin-polarised): 84 s on 16 vCPUs (Intel Xeon).", "Together these used 46 vCPU-minutes."]}}